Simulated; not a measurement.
{"formula": "Sr2NF", "space_group": "Fd-3m", "property": "phonon spectrum", "method": {"name": "harmonic phonons by finite displacements in r²SCAN", "program": "The DFT code for the forces and phonopy 4.13 for the interpolation, with our own scripts for the force constants and sums", "known_error": "In our tests of r²SCAN on insulators without moments, the highest optical frequency at Γ, without any longitudinal shift, was typically 1.3% from the measured one (91 crystals) and the entropy at 298 K 1.2% (62), with nine in ten within about 6 and 4%, but one soft polar mode was 30% too low."}, "notes": ["The force constants are from frozen waves at 3 distinct wavevectors, on a superlattice that is at least 15 Å across.", "The LO–TO splitting is from Born charges and ε∞ found by perturbation theory with r²SCAN.", "The optical frequencies at Γ are without the shift of the longitudinal modes.", "The sums over the modes are given whether or not the crystal survives to each temperature, and leave out anharmonicity and thermal expansion.", "An instability between the calculated wavevectors could be missed, as could a weak one to a uniform strain.", "The Debye temperature is that of a Debye spectrum with the same mean frequency, and can lie far from the usual one, which rests on the sound waves.", "The dispersion's lines are in the reciprocal axes of the conventional cell, and run from Γ up to the wave that doubles the primitive cell. A point with * is interpolated, which is least sure for the lowest branches, and can make a real mode imaginary. At ζ = 0 the longitudinal modes have their shift for that direction.", "The remaining notes are on the crystal's structure and ground state.", "The gap in r²SCAN is typically 20 to 30% too narrow, by our tests."], "structure": {"origin_choice": 2, "cell": {"a": 10.644}, "sites": [["Sr", "32e", 0.2411, 0.2411, 0.2411], ["N", "16c", 0, 0, 0], ["F", "16d", 0.5, 0.5, 0.5]], "relaxed_in": "r²SCAN", "starting_structure": "a calculated one from the Open Quantum Materials Database"}, "values": {"has_imaginary_modes": false, "highest_frequency_cm-1": 480, "optical_frequencies_at_gamma_cm-1": [98, 98, 98, 102, 102, 102, 105, 105, 105, 108, 108, 117, 117, 117, 129, 129, 129, 149, 155, 155, 160, 160, 160, 167, 167, 167, 194, 194, 205, 212, 212, 212, 219, 268, 268, 268, 286, 286, 286, 324, 324, 442, 442, 442, 466], "highest_longitudinal_frequency_at_gamma_cm-1": 479, "frequencies_at_zone_boundary_cm-1": {"L": [56, 56, 83, 83, 91, 108, 108, 108, 111, 115, 115, 117, 118, 118, 131, 131, 132, 132, 135, 147, 155, 165, 165, 168, 168, 172, 175, 175, 176, 178, 178, 193, 195, 195, 201, 221, 266, 280, 280, 303, 303, 362, 362, 404, 404, 435, 450, 480], "X": [72, 72, 83, 83, 97, 97, 105, 105, 109, 109, 114, 114, 136, 136, 137, 137, 138, 138, 145, 145, 146, 146, 162, 162, 167, 167, 172, 172, 177, 177, 182, 182, 183, 183, 195, 195, 279, 279, 296, 296, 344, 344, 412, 412, 415, 415, 441, 441]}, "dispersion_cm-1": {"(ζ, 0, 0)": {"ζ = 0": [0, 0, 0, 98, 98, 98, 102, 102, 102, 105, 105, 108, 108, 116, 117, 117, 117, 129, 129, 131, 149, 155, 155, 160, 160, 167, 167, 167, 194, 194, 201, 205, 212, 212, 212, 219, 268, 268, 268, 286, 286, 324, 324, 412, 442, 442, 466, 479], "ζ = 1/2*": [45, 45, 69, 95, 95, 98, 98, 104, 104, 109, 109, 115, 118, 125, 125, 126, 128, 133, 133, 140, 150, 154, 154, 163, 163, 173, 173, 174, 185, 191, 193, 197, 197, 197, 203, 209, 276, 278, 278, 306, 306, 315, 352, 421, 432, 432, 460, 462], "ζ = 1": [72, 72, 83, 83, 97, 97, 105, 105, 109, 109, 114, 114, 136, 136, 137, 137, 138, 138, 145, 145, 146, 146, 162, 162, 167, 167, 172, 172, 177, 177, 182, 182, 183, 183, 195, 195, 279, 279, 296, 296, 344, 344, 412, 412, 415, 415, 441, 441]}, "(ζ, ζ, 0)": {"ζ = 0": [0, 0, 0, 98, 98, 98, 102, 102, 102, 105, 105, 108, 108, 116, 117, 117, 117, 129, 129, 131, 149, 155, 155, 160, 160, 167, 167, 167, 194, 194, 201, 205, 212, 212, 212, 219, 268, 268, 268, 286, 286, 324, 324, 412, 442, 442, 466, 479], "ζ = 1/2*": [54, 65, 85, 86, 91, 97, 107, 108, 111, 112, 113, 115, 117, 118, 127, 128, 133, 136, 139, 151, 154, 155, 158, 169, 170, 171, 172, 173, 179, 182, 183, 191, 196, 197, 198, 205, 270, 287, 290, 298, 323, 329, 367, 403, 424, 429, 454, 467], "ζ = 1": [72, 72, 83, 83, 97, 97, 105, 105, 109, 109, 114, 114, 136, 136, 137, 137, 138, 138, 145, 145, 146, 146, 162, 162, 167, 167, 172, 172, 177, 177, 182, 182, 183, 183, 195, 195, 279, 279, 296, 296, 344, 344, 412, 412, 415, 415, 441, 441]}, "(ζ, ζ, ζ)": {"ζ = 0": [0, 0, 0, 98, 98, 98, 102, 102, 102, 105, 105, 108, 108, 116, 117, 117, 117, 129, 129, 131, 149, 155, 155, 160, 160, 167, 167, 167, 194, 194, 201, 205, 212, 212, 212, 219, 268, 268, 268, 286, 286, 324, 324, 412, 442, 442, 466, 479], "ζ = 1/4*": [36, 36, 67, 93, 93, 94, 106, 106, 106, 110, 110, 113, 113, 116, 123, 123, 128, 131, 131, 139, 154, 155, 155, 164, 164, 170, 173, 173, 189, 189, 192, 202, 204, 204, 208, 214, 267, 279, 279, 293, 293, 334, 334, 420, 429, 429, 461, 479], "ζ = 1/2": [56, 56, 83, 83, 91, 108, 108, 108, 111, 115, 115, 117, 118, 118, 131, 131, 132, 132, 135, 147, 155, 165, 165, 168, 168, 172, 175, 175, 176, 178, 178, 193, 195, 195, 201, 221, 266, 280, 280, 303, 303, 362, 362, 404, 404, 435, 450, 480]}}, "density_of_states": {"bin_width_cm-1": 25, "percent_of_modes": [0, 1, 3, 8, 17, 12, 17, 14, 3, 0, 1, 6, 2, 2, 2, 1, 3, 4, 2, 0]}, "mean_frequency_cm-1": 195, "mean_frequency_by_element_cm-1": {"Sr": 136, "N": 347, "F": 162}, "debye_temperature_of_the_mean_frequency_K": 375, "widest_gap_cm-1": 45, "branch_groups": [{"branches": 36, "range_cm-1": [0, 221], "kinetic_energy_percent": {"Sr": 65, "F": 33}}, {"branches": 12, "range_cm-1": [266, 480], "kinetic_energy_percent": {"N": 94}}], "zero_point_energy_meV_per_atom": 36.3, "vibrational_free_energy_meV_per_atom": {"50 K": 36, "100 K": 33, "200 K": 16, "298 K": -12, "600 K": -137, "1000 K": -363}, "vibrational_entropy_J_per_K_mol_atoms": {"50 K": 2.6, "100 K": 9.8, "200 K": 22.2, "298 K": 31.0, "600 K": 47.6, "1000 K": 60.1}, "isochoric_heat_capacity_J_per_K_mol_atoms": {"50 K": 6.3, "100 K": 14.5, "200 K": 20.8, "298 K": 22.8, "600 K": 24.4, "1000 K": 24.7}, "isochoric_specific_heat_at_298_K_J_per_g_K": 0.438, "mean_on_site_force_constant_N_per_m": {"Sr": 110, "N": 106, "F": 32}, "rms_displacement_along_one_axis_at_298_K_Å": {"Sr": 0.086, "N": 0.092, "F": 0.136}, "rms_displacement_along_one_axis_at_0_K_Å": {"Sr": 0.041, "N": 0.062, "F": 0.077}}, "ground_state": {"method": "r²SCAN", "program": "dft", "energy_above_hull_meV_per_atom": 0, "magnetic_order": "none"}, "notes_on_the_results": {"notes": ["The zone's boundary is listed only where a wave doubles the cell. The softest mode there has 94% of its kinetic energy on Sr, and moves the atoms mostly across the wavevector. Sr moves furthest."]}, "run_times": {"this_property": ["r²SCAN single point (16 atoms, 4×4×4 k-mesh): 9 s on 4 vCPUs (AMD EPYC).", "r²SCAN single point, 17 runs: from 9 s (16 atoms, 4×4×4 k-mesh) to 21 s (32 atoms, 32 k-points) on 16 vCPUs (AMD EPYC), summing to 4.5 min.", "r²SCAN DFPT permittivity and Born charges with their ground state (16 atoms, 4×4×4 k-mesh, further k-points of its own for the field's response): 20 s on 16 vCPUs (AMD EPYC).", "phonopy, phonon spectrum and thermal properties from given force constants (16 atoms): 3 s on 4 vCPUs (AMD EPYC).", "phonopy, phonon density of states from given force constants (16 atoms): 2 s on 4 vCPUs (AMD EPYC).", "phonopy, phonon dispersion from given force constants (16 atoms): 2 s on 4 vCPUs (AMD EPYC).", "Together these used 79 vCPU-minutes."]}}